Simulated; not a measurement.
{"formula": "YPdGa5", "space_group": "P4/mmm", "property": "plasma frequency and Fermi velocity", "method": {"name": "r²SCAN", "program": "The DFT code and BoltzTraP2 26.3.1", "known_error": "In our tests on 28 metals, its plasma frequencies missed the measured ones by 13% in the median and were mostly too high, most of all in the magnets Fe and FeSn, at 1.7 and 2.6 times the measured."}, "notes": ["BoltzTraP2 interpolated the bands from 390 irreducible k-points. The sums over the Fermi surface are at 300 K, without spin–orbit coupling. The plasma frequency is Drude's, unscreened. All electrons are taken to have one mean free path λ, which isn't calculated. Correlations that make electrons heavier are left out."], "values": {"plasma_frequency_eV": 6.06, "rms_fermi_velocity_1e5_m_per_s": 8.87, "resistivity_times_mean_free_path_1e-16_ohm_m2": 12.5, "lowest_plasma_frequency_eV": 4.39, "highest_plasma_frequency_eV": 6.74, "resistivity_times_mean_free_path_along_best_axis_1e-16_ohm_m2": 10.3, "resistivity_times_mean_free_path_along_worst_axis_1e-16_ohm_m2": 21.3}, "structure": {"cell": {"a": 4.351, "c": 6.793}, "sites": [["Y", "1a", 0, 0, 0], ["Pd", "1b", 0, 0, 0.5], ["Ga", "1c", 0.5, 0.5, 0], ["Ga", "4i", 0, 0.5, 0.2982]], "relaxed_in": "r²SCAN", "starting_structure": "a calculated one from the Alexandria database"}, "ground_state": {"method": "r²SCAN", "program": "dft", "energy_above_hull_meV_per_atom": 25, "magnetic_order": "none"}, "notes_on_the_results": {"notes": ["The plasma frequency is 6.74 eV in the ab plane and 4.39 along c, with a root mean square of 6.06. On their own k-mesh, these sums have 0.33 states per eV and atom at the Fermi level.", "The resistivity times λ is 10.3 × 10⁻¹⁶ Ω m² in the ab plane and 21.3 along c, with a harmonic mean of 12.5."]}, "run_times": {"this_property": ["r²SCAN single point with band energies, 2 runs (7 atoms, 384 k-points): 15 s (bands at 72 k-points) and 17 s (bands at 165 k-points) on 4 vCPUs (AMD EPYC).", "r²SCAN single point with band energies, 3 runs (7 atoms, 384 k-points): from 8 s (bands at 390 k-points) to 15 s (bands at 320 k-points) on 16 vCPUs (AMD EPYC), summing to 36 s.", "BoltzTraP2, band interpolation and Boltzmann transport, 3 runs (7 atoms, 4 bands): from 9 s (390 irreducible k-points) to 10 s (165 irreducible k-points) on 4 vCPUs (AMD EPYC), summing to 29 s.", "Together these used 14 vCPU-minutes."]}}